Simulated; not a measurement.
{"property": "adsorption energy", "adsorbate": "F2", "adsorbate_name": "fluorine", "adsorbate_formula": "F2", "surface": "bare monoclinic ZrO₂(-111)", "series": ["Adsorption of the halogens on bare monoclinic ZrO₂(-111), changing the halogen", "Adsorption of fluorinating gases on bare monoclinic ZrO₂(-111), changing the gas", "Adsorption of F2 on bare oxides, changing the oxide", "Adsorption of F2 on monoclinic ZrO₂(-111), changing how the surface is ended"], "definition": "The energy of the slab with one adsorbate, less those of the relaxed clean slab and the free adsorbate, so that a negative one means binding. It has no zero-point, thermal or spin–orbit term.", "method": "Plane-wave PAW DFT in our DFT code, with a dipole correction and Gaussian smearing of 0.01 eV, extrapolated to none. r²SCAN+rVV10 relaxed the slabs at a cutoff of 570 eV with the Γ point. rev-vdW-DF2, RPBE-D3, HSE06-D3 and ωB97M-V are self-consistent single points on those structures, at 510 eV (570 for ωB97M-V). D3 is the dftd3 library's, with zero damping for RPBE and Becke–Johnson damping for HSE06. VASP 6.6.1 repeated the main single points at 600 eV, from two starts of the spins and with a free moment. The free adsorbate is in a box, at Γ. Our DFT code's cutoffs are the middle of a smooth edge, and its single points have its search for lower electronic states. The slab's runs have no spin, and that with the adsorbate was tested for a magnetic state.", "slab": "The slab was cut from the bulk crystal, with 3 trilayers, of which the lowest is held. Its back is bare and relaxed. Its cell has 72 O and 36 Zr, and one adsorbate on one side, which is 0.75 per nm².", "search": "The learned potential PET-MAD with D3 proposed poses from 80 starts and 24 further moves, and a second search proposed other sites for a product. DFT took a few steps in 7 trials, and went on to relax 2. The search was for the whole molecule, and didn't look for its reactions, whose products may lie much lower. Starts were put in contact, so a barrier may lie between the gas and a structure here.", "known_errors": "Against 25 measured energies of small molecules on bare MgO, TiO₂ and ZnO, r²SCAN+rVV10 passed our check. It missed them by 0.12 eV on average (20% of their mean), always binding too strongly, and changes between like cases by 0.08 eV (23%). The other methods' errors in the energies were 9% in rev-vdW-DF2, 17% in RPBE-D3, 24% in HSE06-D3 and 19% in ωB97M-V. None of those adsorbates split or took the slab's atoms, so this case counts as unchecked. In 76 adsorptions of molecules on silicon and, less often, its oxide and nitride, mostly weak ones, the mean differences from our values corrected to CCSD(T) were 8% (0.05 eV) for r²SCAN+rVV10, 10% for rev-vdW-DF2, 12% for ωB97M-V, 15% for RPBE-D3 and 17% for HSE06-D3. In 70 random cases, two searches that were at least as thorough as this one differed by over 0.05 eV in five (by up to 1.2 eV, or about 50%), and in a sixth only one of them found a minimum with the molecule whole. So a lower structure is missed in a few per cent or more. In 25 cases, 1.3 to 2 times the area moved the energy by 0.02 eV on average (1%), and 0.19 at most. In 27 cases on nine crystalline faces, a slab half as thick again moved it by 0.01 eV on average (1%) and 0.08 at most, but on rutile TiO₂(110) the thickness moved it by up to 0.3 eV (12%).", "outcome": "No start stayed whole when DFT relaxed it, even one that began with no bond to the surface, so there is no value for the whole adsorbate. The rest is for the lowest product of those starts or of the same at other sites, which needn't be the lowest that there is.", "energy_of_that_product_eV": {"r²SCAN+rVV10": -4.47, "rev-vdW-DF2": -4.08, "RPBE-D3": -3.55, "HSE06-D3": -4.04, "ωB97M-V": -4.38, "r²SCAN+rVV10 in VASP": -4.48}, "agreement": "The 5 functionals agree on the sign. They span 0.92 eV, or 21% of r²SCAN+rVV10's value.", "in_r²SCAN+rVV10": {"geometry": {"about": "A bond here is a distance within 0.4 Å of the sum of two covalent radii, or 0.3 Å with H.", "binding": "It is split into 2 × F (bonded to the surface's Zr). Within the adsorbate 1 F–F bond opened. Within the slab 2 Zr–O bonds opened and 2 Zr–O and 1 O–O bonds formed.", "bonds_to_the_surface": {"adsorbate F to surface Zr (which had bonds to 6 O)": {"ang": [2.15, 2.15, 2.36, 2.41, 2.45], "bond_index_ICOBI": [0.42, 0.36, 0.25, 0.2, 0.17]}}, "height_of_its_lowest_F_over_the_outermost_O_ang": -0.44, "largest_move_in_the_slab_but_for_H_ang": {"O": 2.78}, "shortest_distance_to_its_periodic_images_ang": 10.0}, "rVV10's_term_within_the_whole_eV": -0.22, "bader_charges_e": {"net_on_the_adsorbate's_atoms": -1.58, "at_its_closest_bonds_before_and_after": {"adsorbate F": [0.0, -0.78], "surface Zr (which had bonds to 6 O)": [2.65, 2.71]}}, "dipole_of_the_free_adsorbate_debye": 0.0, "shift_of_the_vacuum_level_on_adsorption_eV": 0.02, "other_relaxed_structures": [{"binding": "It is split into F (bonded to the surface's O and Zr) and F (bonded to the surface's Zr). Within the adsorbate 1 F–F bond opened. Within the slab 1 Zr–O bond opened.", "energy_from_the_same_zero_eV": -2.47}], "structure": {"about": "In Å, from the slab's nearest atom, with z along the outward normal.", "cell_ang": [[11.97, 0.0, 0.0], [-4.981, 11.115, 0.0], [0.0, 0.0, 26.0]], "adsorbate": ["F 2.12 -0.72 0.88", "F 0.87 1.14 1.59"], "nearest_atoms_of_the_slab": ["Zr 0.00 0.00 0.00", "Zr 2.67 -2.66 0.12", "Zr 2.97 1.57 0.62", "O 1.39 1.42 -0.83", "O 0.54 -2.00 -0.57", "O 2.00 3.44 0.92", "O 3.85 -0.65 -1.20", "O -1.17 1.77 -0.14", "O 4.54 0.56 1.33", "Zr 0.09 3.41 -0.10", "O 4.71 -2.16 0.64", "O 4.07 0.81 -1.15", "O -1.89 -0.54 0.47", "O 1.36 -4.11 0.84", "O 2.58 -2.91 -1.85", "O -1.02 4.19 1.31", "Zr 5.69 -0.32 -0.03"]}}, "orbital_levels_from_the_vacuum_eV": {"about": "A thin slab's edges differ from a thick crystal's, and may be those of either face. An empty level within 1.2 eV of the vacuum is left out.", "r²SCAN+rVV10": {"clean_slab_over_the_whole_zone": {"highest_filled": -6.85, "lowest_empty": -2.74}, "free_adsorbate": {"highest_filled": -9.88, "lowest_empty": -5.14}, "with_the_adsorbate_on_the_mesh": {"highest_filled": -6.9, "lowest_empty": -2.89, "shares_of_those_on_the_adsorbate": [0.0, 0.02]}}, "HSE06": {"clean_slab_over_the_whole_zone": {"highest_filled": -7.54, "lowest_empty": -2.34}, "free_adsorbate": {"highest_filled": -11.32, "lowest_empty": -4.13}, "with_the_adsorbate_on_the_mesh": {"highest_filled": -7.58, "lowest_empty": -2.39, "shares_of_those_on_the_adsorbate": [0.0, 0.02]}}}, "runs_below": "They are those on the slab with its adsorbate, and any that ran out of memory. The references' had like inputs, and are left out with their warnings. The first steps were stopped after six on purpose, which our DFT code can call a failure.", "run_times": ["search for poses with the learned potential PET-MAD-S 1.6.0 and D3 (110 atoms): 936 s on 16 vCPUs (AMD EPYC).", "r²SCAN+rVV10 first steps from several poses in our DFT code, 2 runs (110 atoms): 367 to 517 s each on 8 vCPUs (AMD EPYC, Intel Xeon).", "r²SCAN+rVV10 relaxation in our DFT code, 2 runs (110 atoms): 83 to 450 s each on 8 vCPUs (AMD EPYC).", "relaxations with a learned potential, and not DFT (110 atoms): 25 s on one shared H100.", "r²SCAN+rVV10 single point in our DFT code, 2 runs (110 atoms): 215 to 344 s each on 8 vCPUs (AMD EPYC).", "rev-vdW-DF2 and RPBE single points in our DFT code (110 atoms): 47 s on 8 vCPUs (AMD EPYC).", "HSE06 single point in our DFT code (110 atoms): 15 s on one H200.", "ωB97M-V single point in our DFT code (110 atoms): 30 s on one H200."]}